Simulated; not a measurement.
{"stack_from_the_bottom_up": "Cu(111) | LaSi2(100)", "subject": "The electrical resistance and the adhesion of a clean, sharp join of two conductors, as at the floor of a via in a chip's wiring.", "series": ["Sharp joins with Cu(111) (what changes is the other conductor, and with it the match of the lattices)", "Sharp joins with LaSi2(100) (what changes is the other conductor, and with it the match of the lattices)"], "method": {"structure": "Plane-wave PAW r²SCAN in our DFT code, at 0 K, with a smooth cutoff centred on 450 eV and no spin–orbit coupling. The slab has 170 atoms and 121 Å², with vacuum beyond it and a dipole correction. Its crystals share one plane lattice, at which each bulk was relaxed along the normal. Each lead's outer planes keep that bulk's spacing, and the upper ones move as one block. The rest was relaxed with 8 k-points in the plane and 0.2 eV of Gaussian smearing, with spin. The candidate forms were ranked without spin, and only the lowest few were tried with it.", "search": "The learned potentials PET-MAD-XS and PET-MAD proposed forms, in 360 relaxations and short anneals. Those varied each crystal's translation and twin, and the number of each lead's atoms at its face (by whole formula units), which come from or go to its bulk. 2 of 2 independent searches ended within 0.01 J/m² of PET-MAD's lowest. r²SCAN relaxed 7 forms, and the lowest that kept both leads' crystals whole is given. The faces, their terminations and orientation, and the repeat were chosen, and not searched. The interfaces were kept sharp, so mixing and reaction weren't tried.", "resistance": "Landauer transmission at zero bias between two semi-infinite perfect crystals, from plane-wave PAW DFT in our DFT code, in r²SCAN, PBEsol and LAK (the meta-GGA of Lebeda, Aschebrock and Kümmel), all on one structure. The junction's potential comes from a slab of 340 atoms, with about 15 Å or more of each crystal, k-points that span 38 Å or more, a Gaussian smearing of 0.1 eV and no search for lower electronic states. Each crystal's potential comes from a bulk run of its own. The plane waves fade out smoothly around 450 eV in r²SCAN, 360 eV in PBEsol and 570 eV in LAK. The conductance per area, G, is averaged over the electrons' energies at 300 K, with the atoms at rest, and is summed over 50 inequivalent k-points in r²SCAN, on a fixed mesh of 12×8. With G₁ and G₂ the perfect crystals' ballistic conductances, the specific resistance is 1/G − (1/G₁ + 1/G₂)/2, a formula that takes the arriving electrons' directions to be randomised. 1 fΩ m² is 10⁻¹⁵ Ω m².", "adhesion": "The work of adhesion parts two materials. A bare lead is left with a perfect, pure face, for which any atoms come from or go to its bulk. Each half keeps the stack's plane lattice, and was shaken and relaxed by r²SCAN, with no search for reconstructions. The energies are single points with 16 k-points and 0.15 eV of smearing, extrapolated to none, each with a search for lower electronic states, which tries other magnetic orders in r²SCAN only. PBEsol and RPBE use r²SCAN's structures, scaled evenly to their own mean volume of the two leads."}, "checks_and_errors": {"resistance": "This method missed its lab check. On sharp joins of 27 pairs of elemental metals, the main method differed from the resistances measured in cold, mostly sputtered multilayers by a factor of 1.8 on average, with 16 too high, and several off by over threefold. A magnet counted by a quarter of the sum of its two spins' resistances. Without the 4 pairs that mix most in those samples the mean factor was 1.6. Where two pairs' measurements differ by over 75%, it ordered them rightly 83% of the time. Through a layer of h-BN it was many orders of magnitude under the one measurement, whose transferred sheet may not have been in clean contact. We found no usable measurement for a conducting liner, a residue or a compound's join. As a second code, SIESTA with TBtrans repeated 88 of our smaller junctions in PBEsol, on the same structures and by the same formula. Of those, 53 had a liner or residue, and 81 were drawn at random. It gave no result on 2 more. It hadn't finished 2 more. Our DFT code's whole resistance differed from SIESTA's by a median 1.9%, and by at most 17%.", "adhesion": "Works of adhesion missed our lab check, on 12 similar pairs, nearly all with Cu. Clean cells at 0 K differed from the measurements, most of which were made hot, by 99% of their size on average (10 too high).", "our_tests_of_these_stacks": "In 12 stacks, longer leads with refined k-points moved the resistance by under 4%, but by 9% through graphene. In eight, denser k-points moved the work by under 1%. Relaxing 4 Å more of each lead moved the work by up to 3%, and the resistance by up to 4% in six joins and by 5, 9 and 21% through three crystalline films. In 12 joins drawn at random, a search of twice the effort from another seed found a form over 0.01 J/m² lower once, by 0.02 J/m². Another orientation can change both values far more. ", "limits": "A real join is often rough, mixed or contaminated. A small repeat has no widely spaced misfit dislocations, and fixes the crystals' orientation and strain."}, "layers_in_r²SCAN": {"lower Cu": {"crystal": "fcc", "surface_cells": 22, "principal_strains_in_the_plane_percent": [1.7, -2.4], "strain_along_the_normal_percent": 0.2}, "upper LaSi2": {"crystal": "ThSi2 type", "surface_cells": 2, "principal_strains_in_the_plane_percent": [2.5, -1.7], "strain_along_the_normal_percent": -0.1, "least_angle_between_its_closest_rows_and_those_of_the_crystal_below_deg": 12}, "atoms_added_to_the_lower_and_the_upper_lead's_perfect_face": [0, 0]}, "resistance": {"by_method": {"r²SCAN": {"specific_resistance_fOhm_m2": 1.47, "conductance_per_fOhm_m2": 0.342, "perfect_crystal's_ballistic_conductance_per_fOhm_m2": {"lower Cu": 1.12, "upper LaSi2": 0.499}, "percent_of_channels_reflected": {"lower Cu": 69.4, "upper LaSi2": 31.4}, "percent_that_must_reflect_for_want_of_a_channel_at_the_same_wavevector_of_this_cell": {"lower Cu": 56.0, "upper LaSi2": 0.0}, "change_in_the_resistance_on_every_other_k_point_percent": -0.7}, "PBEsol": {"specific_resistance_fOhm_m2": 1.42, "conductance_per_fOhm_m2": 0.3526, "perfect_crystal's_ballistic_conductance_per_fOhm_m2": {"lower Cu": 1.12, "upper LaSi2": 0.515}, "percent_of_channels_reflected": {"lower Cu": 68.4, "upper LaSi2": 31.5}, "percent_that_must_reflect_for_want_of_a_channel_at_the_same_wavevector_of_this_cell": {"lower Cu": 54.0, "upper LaSi2": 0.0}, "change_in_the_resistance_on_every_other_k_point_percent": -1.1}, "LAK": {"specific_resistance_fOhm_m2": 1.5, "conductance_per_fOhm_m2": 0.3368, "perfect_crystal's_ballistic_conductance_per_fOhm_m2": {"lower Cu": 1.11, "upper LaSi2": 0.492}, "percent_of_channels_reflected": {"lower Cu": 69.8, "upper LaSi2": 31.6}, "percent_that_must_reflect_for_want_of_a_channel_at_the_same_wavevector_of_this_cell": {"lower Cu": 56.0, "upper LaSi2": 0.0}, "change_in_the_resistance_on_every_other_k_point_percent": 0.2}}, "range_across_methods_as_percent_of_their_mean": 6.0, "what_it_adds_to_a_via_of_10_by_10_nm_in_r²SCAN_ohm": 14.7, "specific_resistance_if_the_join_scattered_every_electron_at_random_from_r²SCAN's_leads_fOhm_m2": 1.45}, "adhesion": {"lower Cu | upper LaSi2": {"work_of_adhesion_J_m2": {"r²SCAN": 1.97, "PBEsol": 2.15, "RPBE": 1.45}, "work_functions_of_the_parted_faces_in_r²SCAN_eV": {"lower half": 4.87, "upper half": 3.65}}}, "other_low_forms": [{"r²SCAN_energy_over_the_given_form_J_m2": 0.008, "r²SCAN_specific_resistance_fOhm_m2": 1.45}], "bonds_and_charges_in_r²SCAN": {"lower Cu | upper LaSi2": {"spacing_of_the_two_first_layers_A": 2.27, "their_ranges_of_heights_A": [0.52, 0.48], "pairs_of_the_two_materials": {"Cu-Si": {"shortest_A": 2.3, "within_2.92_A": {"per_nm2": 17.4, "mean_A": 2.51}}, "Cu-La": {"shortest_A": 2.77, "within_3.32_A": {"per_nm2": 9.1, "mean_A": 3.03}}}, "atoms_at_the_interface": {"lower Cu": {"Cu": {"atoms": 22, "mean_bader_charge_e": -0.1, "mean_hirshfeld_moment_muB": 0.0}}, "upper LaSi2": {"La": {"atoms": 4, "mean_bader_charge_e": 1.4, "mean_hirshfeld_moment_muB": 0.0}, "Si": {"atoms": 8, "mean_bader_charge_e": -0.39, "mean_hirshfeld_moment_muB": 0.0}}}}, "the leads' deeper relaxed planes": {"lower Cu": {"Cu": {"atoms": 44, "mean_bader_charge_e": 0.0, "mean_hirshfeld_moment_muB": 0.0}}, "upper LaSi2": {"La": {"atoms": 8, "mean_bader_charge_e": 1.42, "mean_hirshfeld_moment_muB": 0.0}, "Si": {"atoms": 16, "mean_bader_charge_e": -0.74, "mean_hirshfeld_moment_muB": 0.0}}}, "net_bader_charge_e_per_nm2": {"lower Cu": -1.7, "upper LaSi2": 1.7}}, "notes": ["r²SCAN found moments of up to 0.5 μB in the stack and 0.5 μB in the upper half, counting the slab's far faces.", "PBEsol found moments of up to 0.4 μB in the stack and 0.4 μB in the upper half, counting the slab's far faces.", "RPBE found moments of up to 0.5 μB in the stack and 0.5 μB in the upper half, counting the slab's far faces."], "structure": {"about": "The relaxed slab. Its first 44 atoms and its next 24 are perfect crystal, which the lower and the upper lead continue.", "cell_A": [[8.9345, 0.0, 0.0], [-0.3506, 13.5281, 0.0], [0.0, 0.0, 33.0]], "atoms_A": [["Cu", 4.016, 4.15, 8.569], ["Cu", 6.437, 4.765, 8.569], ["Cu", -0.077, 5.38, 8.569], ["Cu", 2.344, 5.994, 8.569], ["Cu", 4.765, 6.609, 8.569], ["Cu", 7.186, 7.224, 8.569], ["Cu", 0.672, 7.839, 8.569], ["Cu", 3.093, 8.454, 8.569], ["Cu", 5.513, 9.069, 8.569], ["Cu", 7.934, 9.684, 8.569], ["Cu", 1.42, 10.299, 8.569], ["Cu", 3.841, 10.914, 8.569], ["Cu", 6.262, 11.529, 8.569], ["Cu", -0.252, 12.144, 8.569], ["Cu", 2.169, 12.758, 8.569], ["Cu", 4.589, 13.373, 8.569], ["Cu", 7.361, 0.46, 8.569], ["Cu", 0.847, 1.075, 8.569], ["Cu", 3.268, 1.69, 8.569], ["Cu", 5.689, 2.305, 8.569], ["Cu", 8.109, 2.92, 8.569], ["Cu", 1.596, 3.535, 8.569], ["Cu", 5.02, 5.187, 6.5], ["Cu", 7.441, 5.802, 6.5], ["Cu", 0.927, 6.417, 6.5], ["Cu", 3.348, 7.032, 6.5], ["Cu", 5.769, 7.647, 6.5], ["Cu", 8.19, 8.262, 6.5], ["Cu", 1.676, 8.877, 6.5], ["Cu", 4.097, 9.491, 6.5], ["Cu", 6.517, 10.106, 6.5], ["Cu", 0.004, 10.721, 6.5], ["Cu", 2.424, 11.336, 6.5], ["Cu", 4.845, 11.951, 6.5], ["Cu", 7.266, 12.566, 6.5], ["Cu", 0.752, 13.181, 6.5], ["Cu", 3.523, 0.268, 6.5], ["Cu", 5.944, 0.883, 6.5], ["Cu", 8.365, 1.498, 6.5], ["Cu", 1.851, 2.113, 6.5], ["Cu", 4.272, 2.727, 6.5], ["Cu", 6.693, 3.342, 6.5], ["Cu", 0.179, 3.957, 6.5], ["Cu", 2.6, 4.572, 6.5], ["La", 4.381, 3.417, 23.565], ["La", -0.087, 3.417, 23.565], ["La", 6.726, 0.022, 23.565], ["La", 2.259, 0.022, 23.565], ["Si", 6.578, 5.64, 23.565], ["Si", 2.111, 5.64, 23.565], ["Si", 4.249, 9.005, 23.565], ["Si", -0.218, 9.005, 23.565], ["Si", 6.508, 7.963, 23.565], ["Si", 2.04, 7.963, 23.565], ["Si", 4.178, 11.328, 23.565], ["Si", -0.289, 11.328, 23.565], ["La", 6.439, 10.181, 25.752], ["La", 1.972, 10.181, 25.752], ["La", -0.15, 6.786, 25.752], ["La", 4.317, 6.786, 25.752], ["Si", -0.298, 12.404, 25.752], ["Si", 4.169, 12.404, 25.752], ["Si", 6.658, 2.241, 25.752], ["Si", 2.191, 2.241, 25.752], ["Si", -0.018, 1.199, 25.752], ["Si", 4.449, 1.199, 25.752], ["Si", 6.587, 4.564, 25.752], ["Si", 2.12, 4.564, 25.752], ["Cu", 1.038, 1.043, 14.892], ["Cu", 3.405, 1.658, 14.8], ["Cu", 5.78, 2.254, 14.871], ["Cu", 8.172, 2.872, 15.032], ["Cu", 1.692, 3.489, 14.776], ["Cu", 4.138, 4.207, 14.902], ["Cu", 6.572, 4.828, 14.819], ["Cu", 0.066, 5.333, 14.679], ["Cu", 2.456, 6.012, 14.848], ["Cu", 4.922, 6.626, 14.539], ["Cu", 7.332, 7.239, 14.686], ["Cu", 0.846, 7.845, 14.676], ["Cu", 3.245, 8.425, 14.762], ["Cu", 5.662, 8.997, 14.692], ["Cu", 8.105, 9.603, 14.734], ["Cu", 1.596, 10.212, 14.514], ["Cu", 4.038, 10.843, 14.885], ["Cu", 6.444, 11.495, 14.657], ["Cu", -0.063, 11.994, 14.801], ["Cu", 2.347, 12.643, 14.89], ["Cu", 4.785, 13.324, 14.816], ["Cu", 7.584, 0.384, 15.023], ["Cu", 2.008, 2.055, 12.724], ["Cu", 4.429, 2.699, 12.765], ["Cu", 6.844, 3.297, 12.801], ["Cu", 0.308, 3.865, 12.732], ["Cu", 2.738, 4.522, 12.735], ["Cu", 5.164, 5.104, 12.683], ["Cu", 7.574, 5.757, 12.674], ["Cu", 1.073, 6.361, 12.665], ["Cu", 3.467, 6.976, 12.646], ["Cu", 5.927, 7.621, 12.578], ["Cu", 8.354, 8.226, 12.622], ["Cu", 1.842, 8.819, 12.573], ["Cu", 4.238, 9.478, 12.691], ["Cu", 6.676, 10.071, 12.656], ["Cu", 0.143, 10.699, 12.629], ["Cu", 2.612, 11.337, 12.669], ["Cu", 5.004, 11.931, 12.695], ["Cu", 7.45, 12.58, 12.726], ["Cu", 0.93, 13.156, 12.789], ["Cu", 3.686, 0.231, 12.744], ["Cu", 6.122, 0.848, 12.777], ["Cu", 8.52, 1.468, 12.821], ["Cu", 3.017, 3.105, 10.652], ["Cu", 5.436, 3.708, 10.644], ["Cu", 7.848, 4.324, 10.65], ["Cu", 1.325, 4.932, 10.645], ["Cu", 3.752, 5.548, 10.63], ["Cu", 6.166, 6.168, 10.606], ["Cu", 8.587, 6.787, 10.61], ["Cu", 2.074, 7.396, 10.592], ["Cu", 4.487, 8.042, 10.614], ["Cu", 6.929, 8.662, 10.594], ["Cu", 0.411, 9.278, 10.593], ["Cu", 2.84, 9.903, 10.604], ["Cu", 5.256, 10.51, 10.626], ["Cu", 7.672, 11.141, 10.622], ["Cu", 1.173, 11.755, 10.633], ["Cu", 3.596, 12.362, 10.627], ["Cu", 6.019, 12.973, 10.646], ["Cu", 8.793, 0.066, 10.665], ["Cu", 2.275, 0.656, 10.647], ["Cu", 4.697, 1.276, 10.665], ["Cu", 7.114, 1.888, 10.682], ["Cu", 0.594, 2.483, 10.65], ["La", 6.401, 10.203, 17.289], ["La", 1.874, 10.187, 17.267], ["La", -0.116, 6.76, 17.281], ["La", 4.411, 6.78, 17.277], ["Si", 8.523, 12.438, 17.032], ["Si", 4.011, 12.302, 16.851], ["Si", 6.727, 2.238, 17.036], ["Si", 2.244, 2.257, 16.831], ["Si", -0.012, 1.238, 17.031], ["Si", 4.525, 1.144, 16.841], ["Si", 6.641, 4.558, 17.112], ["Si", 2.275, 4.637, 16.813], ["La", -0.06, 3.42, 19.231], ["La", 4.407, 3.383, 19.182], ["La", 2.239, 0.056, 19.166], ["La", 6.707, 0.02, 19.223], ["Si", 2.155, 5.585, 19.17], ["Si", 6.603, 5.626, 19.299], ["Si", -0.232, 9.032, 19.321], ["Si", 4.224, 9.049, 19.319], ["Si", 2.062, 7.909, 19.312], ["Si", 6.525, 7.943, 19.325], ["Si", 8.626, 11.356, 19.265], ["Si", 4.139, 11.37, 19.18], ["La", 1.964, 10.186, 21.431], ["La", 6.429, 10.197, 21.438], ["La", 4.325, 6.78, 21.434], ["La", -0.133, 6.774, 21.44], ["Si", 4.156, 12.418, 21.401], ["Si", -0.296, 12.431, 21.425], ["Si", 2.198, 2.23, 21.376], ["Si", 6.659, 2.217, 21.382], ["Si", 4.443, 1.207, 21.377], ["Si", -0.015, 1.217, 21.384], ["Si", 2.135, 4.548, 21.402], ["Si", 6.589, 4.53, 21.436]]}, "run_times": ["r²SCAN relaxation of a bulk crystal, in our DFT code, 2 runs (1 to 6 atoms): 5 to 74 s each on 8 vCPUs (AMD EPYC).", "r²SCAN relaxation of the bulk crystals on their common plane lattice, in our DFT code, in which at least one calculation stopped for want of memory (1 atoms): 73 s on 8 vCPUs (AMD EPYC).", "r²SCAN relaxation of the bulk crystals on their common plane lattice, in our DFT code (6 atoms): 28 s on one H200.", "search for the stack's forms with the learned potentials PET-MAD-XS and PET-MAD, 2 runs (170 atoms): 686 to 889 s each on 16 vCPUs (AMD EPYC, Intel Xeon).", "r²SCAN relaxation of the stack, in our DFT code, 7 runs (167 to 170 atoms): 36 to 67 s each on one H200.", "r²SCAN single point of a strained bulk crystal, in our DFT code (1 atoms): 90 s on 8 vCPUs (AMD EPYC).", "r²SCAN single point, in our DFT code, 2 runs (170 atoms): 2,620 to 2,658 s each on 32 vCPUs (AMD EPYC).", "r²SCAN relaxation of the stack, in our DFT code, 2 runs (170 atoms): 576 to 987 s each on 32 vCPUs (Intel Xeon).", "r²SCAN single point, in our DFT code (170 atoms): 1,795 s on 60 vCPUs (AMD EPYC).", "r²SCAN single point, in our DFT code, 2 runs (110 to 170 atoms): 42 to 75 s each on one H100.", "r²SCAN relaxation of one of the parted halves, in our DFT code (110 atoms): 11 s on one H100.", "PBEsol relaxation of a bulk crystal, in our DFT code (1 atoms): 5 s on 8 vCPUs (AMD EPYC).", "PBEsol relaxation of a bulk crystal, in our DFT code (6 atoms): 42 s on 16 vCPUs (AMD EPYC).", "PBEsol single point, in our DFT code, 2 runs (110 to 170 atoms): 24 to 37 s each on one H100.", "RPBE relaxation of a bulk crystal, in our DFT code (1 atoms): 5 s on 8 vCPUs (AMD EPYC).", "RPBE relaxation of a bulk crystal, in our DFT code (6 atoms): 127 s on 16 vCPUs (Intel Xeon).", "RPBE single point, in our DFT code, 2 runs (110 to 170 atoms): 23 to 39 s each on one H100.", "r²SCAN relaxation of one of the parted halves, in our DFT code, 2 runs (60 atoms): 113 to 437 s each on 16 vCPUs (Intel Xeon, Intel Xeon 6975P-C).", "r²SCAN single point, in our DFT code, 2 runs (60 atoms): 911 to 1,339 s each on 16 vCPUs (Intel Xeon 6975P-C).", "PBEsol single point, in our DFT code (60 atoms): 411 s on 16 vCPUs (Intel Xeon 6975P-C).", "RPBE single point, in our DFT code (60 atoms): 595 s on 16 vCPUs (Intel Xeon 6975P-C).", "r²SCAN transmission in our DFT code, 2 runs (340 atoms): 231 s each on one H100.", "PBEsol transmission in our DFT code (340 atoms): 180 s on one H100.", "LAK transmission in our DFT code (340 atoms): 467 s on one H100."]}